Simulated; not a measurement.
{"formula": "LaNi2Ir", "space_group": "R-3m", "property": "electric field gradients and quadrupole couplings", "method": {"name": "r²SCAN", "program": "our DFT code", "known_error": "These runs use's own PAW data, which differ from the ground state's."}, "notes": ["The gradients are for atoms at rest. Vzz is the tensor's principal value of largest size. A coupling is the size of eQVzz/h, for the isotope's tabulated quadrupole moment Q (Stone, IAEA, INDC(NDS)-0833, 2021).", "Spin–orbit coupling is left out, which can move the gradients at and beside Ir. In our tests it moved some heavy elements' by next to nothing, and Bi's in Bi₂Se₃ by over half."], "caution": "Some of these results are doubtful; see the notes after them.", "structure": {"cell": {"a": 4.217, "c": 14.286}, "sites": [["La", "3a", 0, 0, 0], ["Ni", "6c", 0, 0, 0.1878], ["Ir", "3b", 0, 0, 0.5]], "relaxed_in": "r²SCAN", "starting_structure": "a calculated one from the Alexandria database"}, "values": {"sites": {"La": {"Vzz_1e21_V_per_m2": -13.4, "asymmetry": 0.0, "isotope": "139La", "quadrupole_coupling_size_MHz": 66.6, "highest_NQR_line_MHz": 14.3}, "Ni": {"Vzz_1e21_V_per_m2": -0.53, "asymmetry": 0.0, "isotope": "61Ni", "quadrupole_coupling_size_MHz": 2.06, "highest_NQR_line_MHz": 1.03}, "Ir": {"Vzz_1e21_V_per_m2": 17.1, "asymmetry": 0.0, "Vzz_axis": "along c", "isotope": "191Ir", "quadrupole_coupling_size_MHz": 338, "highest_NQR_line_MHz": 169}}}, "ground_state": {"method": "r²SCAN", "program": "our DFT code", "energy_above_hull_meV_per_atom": 46, "magnetic_order": "none"}, "notes_on_the_results": {"notes": ["By Löwdin's projections in our DFT code, Ir's d orbitals hold 8.11 electrons, and dxy + dx²−y² − (dxz + dyz)/2 − dz² is −0.45, with z along the axis of Vzz. These counts move charge from anions to cations, so they compare only between sites with like neighbours, and to about 0.03 electron. A positive imbalance makes Vzz more positive, but uneven p orbitals, which aren't counted, often outweigh it.", "The gradient at Ir is less sure than the known error says.", "The gradient at Ni is less sure than the known error says. In our repeats of gradients over 0.3 × 10²¹ V/m² that passed our other checks, our DFT code's and VASP's sizes differed by over a quarter at 17 of 48 sites of Ni, against 4% of the sites of most other elements.", "At La and Ni, a coarser mesh of k-points may change the gradient by up to a quarter, or by 0.04 × 10²¹ V/m² where it is small.", "The remaining notes are on the crystal's structure and ground state.", "Spin–orbit coupling takes the ground state's density of states at the Fermi level from 0.34 to 0.44 per eV per atom."]}, "run_times": {"this_property": ["Our DFT code, r²SCAN single point with electric field gradients (4 atoms, 15,680 k-points): 3.1 min on 4 vCPUs (Intel Xeon).", "Our DFT code, r²SCAN single point with electric field gradients on a coarser k-mesh as a check (4 atoms, 5,600 k-points): 2.6 min on 4 vCPUs (Intel Xeon).", "Our DFT code, r²SCAN single point (4 atoms, 3,125 k-points): 30 s on 4 vCPUs (AMD EPYC).", "Together these used 25 vCPU-minutes."]}}